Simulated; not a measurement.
{"formula": "BaGeF6", "space_group": "R-3m", "property": "point defect", "of": {"defect": "Pm on Ba's site"}, "method": {"name": "r²SCAN supercell at one k-point, searched from several starting structures in PBEsol, relaxed in VASP, given its energies by single points in our DFT code, corrected for its size, and set against HSE06's band edges, with the 4f electrons of Pm held in the core, as many as Pm³⁺ has", "program": "VASP 6.6.1 for the supercells' structures, with our DFT code for their energies, our DFT code for the band edges and the permittivity, and pydefect 0.10.1 for the correction", "known_error": "This sort of defect wasn't checked systematically, but donors' levels deeper than 0.1 eV were 0.4 eV from measured ones on average, and anion vacancies' 0.6 eV; any level at which the 4f shell of Pm gains or loses an electron is missing, and so is any charge that needs one; formation energies were 0.5 eV off for Schottky and Frenkel pairs, nearly all in halides, and a like calculation of neutral oxygen vacancies was 0.8 eV off. All those tests but the oxygen vacancies' had VASP's energies for the supercells, and not our DFT code's. The cells weren't relaxed again in our DFT code, which would usually change the energies only slightly."}, "notes": ["Charges from +1 to −1 were calculated, in a supercell of 64 atoms whose images lie 9.7 Å apart. There, at one mean-value k-point, away from Γ, VASP relaxed twelve defect structures with PBEsol, and then, with r²SCAN, the best at each charge that the defect held. A relaxation stops, often at its first step in the second functional, once it is predicted to gain under 4 meV more in the first or 8 meV in the second, and that gain is counted. One that runs out of steps may have up to 50 meV left. The size correction (after Kumagai and Oba) uses a static permittivity of 7.4 to 7.7 by axis.", "The 4f electrons of Pm are held in the core, so any band edge, level or trapping that they would bring is left out.", "The remaining notes are on the crystal's structure and ground state.", "The gap of a halide in r²SCAN is typically 25 to 35% too narrow, by our tests."], "caution": "Some of these results are doubtful; see the notes after them.", "values": {"host_band_gap_eV": 8.56, "stable_charges": null, "transition_levels": [{"charges": "+1/0", "above_valence_band_eV": null, "below_conduction_band_eV": null}, {"charges": "0/-1", "above_valence_band_eV": null, "below_conduction_band_eV": null}], "formation_energy_with_fermi_level_at_valence_band_top_eV": {"+1": -4.29, "0": null, "-1": 8.17}, "formation_energy_with_fermi_level_in_mid_gap_eV": -0.01, "growth_for_these_energies": {"favours_the_defect": "most", "chemical_potentials_from_elements_at_0_K_eV": {"Pm": -9.09, "Ba": -8.44}, "in_equilibrium_with": ["solid GeF₄ from our own calculations", "solid Ge₃F₈ from the Materials Project", "solid PmF₃ (structure by analogy)"]}, "unpaired_electrons_outside_4f_shells": {"+1": 0, "0": 1, "-1": 0}}, "structure": {"cell": {"a": 7.341, "c": 7.107}, "sites": [["Ba", "3a", 0, 0, 0], ["Ge", "3b", 0, 0, 0.5], ["F", "18h", 0.1137, 0.8863, 0.6515]], "relaxed_in": "r²SCAN", "starting_structure": "a measured one from the Crystallography Open Database"}, "ground_state": {"method": "r²SCAN", "program": "our DFT code", "energy_above_hull_meV_per_atom": 0, "magnetic_order": "none"}, "notes_on_the_results": {"notes": ["Aligned by the mean electrostatic potential, HSE06's valence-band top lies 1.14 eV below r²SCAN's, and its conduction-band bottom 0.42 eV above r²SCAN's, whose gap is 7.00 eV with the supercell's settings. Unless it is said below, a deep level stays put while those edges move, so its depth changes by that edge's shift.", "The formation energies and levels are from single points in our DFT code with r²SCAN, at the same k-point, on the structures that VASP relaxed: the perfect cell's and the defect's at charges of +1, 0 and −1, and also as the trapped electron distorts it. The elements' energies are our DFT code's too, as the chemical potentials are. The structures, the spins, the orbitals that decide which states count and the relaxation that follows a capture are VASP's. So are r²SCAN's own gap and band edges above. Our DFT code holds the 4f electrons of Pm in the core too, with an f projector that was set by agreement with VASP.", "The charges' crossing (+1/−1) lies 6.23 eV above the valence-band top.", "At a charge of +1, it has 12 F at 2.46 to 2.88 Å, where Ba had 12 F at 2.79 to 2.87 Å. At a charge of −1, it has 12 F at 2.21 to 3.04 Å, where Ba had 12 F at 2.79 to 2.87 Å, and lies 0.3 Å off the site, and 3 F atoms have moved 0.6 to 0.7 Å towards the defect's site. At a charge of 0 the defect has the localised electron. 42% of its orbital is on one Ge, with 55% in all on six F nearby. The Ge's 6 bonds to F, of 1.80 to 1.85 Å, lengthen by between 0.12 and 0.24 Å.", "The following capture's numbers are only for information, and aren't settled, since the energy of one of its two charges isn't. At a charge of 0 the defect can capture a hole from the valence-band top, which frees 5.88 eV. The atoms then move, by 4.5 amu^½ Å in mass-weighted distance, and give 2.65 eV to phonons, so the emission peaks at 3.23 eV. Of that relaxation, 0.52 eV is the correction for the cell's size, mostly for the ions' polarisation beyond it. The motion and its forces are only those within the cell. By the forces that set off that motion, the phonons' mean energy is 52 meV, and so the Huang–Rhys factor is 51. That makes the band 0.87 eV wide at half its height in the cold, and 1.00 eV at 300 K. The two states' parabolas cross 0.98 eV up, which is the classical barrier to capture without light. Any error in HSE06's gap passes into these energies.", "At a charge of 0 the electron is loosely trapped. In our tests such ones came out up to 1.1 eV deeper than in HSE06, so that charge's energy and levels aren't settled.", "These numbers aren't settled, and are only for information. The charges that came out stable are +1, 0 and −1. With the Fermi level at the valence-band top, the formation energy came out at 1.59 eV at a charge of 0. A localised carrier's energy is from an orbital of the distorted cell without it, and moves with its band edge from r²SCAN to HSE06. Counted from the valence-band top, the runs put the level (+1/0) at 5.88 eV and the level (0/−1) at 6.58 eV.", "F₂ is taken as no richer than at 1000 K and 1 bar, and all else is at 0 K. With the Fermi level less than 4.29 eV above the valence-band top, or less than 0.40 eV below the conduction-band bottom, its energy is below zero, so it would form until it had pushed the Fermi level back.", "Only the nearest neighbours are listed, so longer bonds may be left out. HSE06 often makes so wide a gap too narrow, by a few tenths of an eV or, in the widest, by over 2 eV, so levels may lie further from one edge or both than is given, and one just inside the true gap may be missed. The edges' error also passes into the formation energies of charged states, and of those with a shallow or localised carrier."]}, "run_times": {"this_property": ["Our DFT code, r²SCAN single point, 2 runs: 8 s (8 atoms, 100 k-points) and 13 s (64 atoms, 1 k-point) on 4 vCPUs.", "Our DFT code, r²SCAN single point, 4 runs (64 atoms, 1 k-point): from 14 s (charged cell) to 31 s (spin-polarised) on 16 vCPUs (Intel Xeon), summing to 81 s.", "Our DFT code, HSE06 single point (8 atoms, 54 k-points): 12 s on 16 vCPUs (AMD EPYC).", "Our DFT code, r²SCAN single point with band energies, 2 runs (8 atoms, 160 k-points): 5 s (bands at 18 k-points) and 9 s (bands at 4 k-points) on 4 vCPUs.", "Our DFT code, r²SCAN DFPT Γ-point phonons, permittivity and Born charges with their ground state (8 atoms, 100 k-points, further k-points of its own for the field's response): 12 s on 16 vCPUs (AMD EPYC).", "pydefect, finite-size charge corrections, 17 runs: 2 to 4 s each on 4 vCPUs (AMD EPYC), summing to 51 s.", "Its runs, timed or not, include those on the perfect crystal, and any on an element, but not those behind its hull of competing phases."]}}